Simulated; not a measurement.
{"material": "amorphous SiO₂/largely crystalline HfO₂ with an oxide layer of 75% Ti and 25% W", "family": "dipole layers between amorphous silica and largely crystalline hafnia", "design": {"dopant": "W", "codopant": "Ti", "share": 75}, "added_cations_1e14_per_cm2": {"Ti": 5.44, "W": 1.81}, "method": "Learned potentials made this structure. NEP89 quenched the two films, and PET-MAD relaxed them, and then, with every mass set to 25 u, melted the middle of the stack at 5000 K, held it at 3200 K for 4.5 ps, cooled it to 1400 K in 9 ps and then to 100 K, and relaxed it. r²SCAN at 500 eV (PAW, Γ point, dipole correction) then relaxed it for up to 12 steps, towards 0.12 eV/Å. Atoms tagged 0 stayed where the potentials put them, and those tagged 2 moved as one body. The undoped stacks' and crystalline oxides' values were calculated beforehand in the DFT code, with the same PAW files. A threshold shift is the vacuum step of a blank, which is the same stack with a layer of HfO₂, less this stack's.", "check_against_measurements": "This method missed its check: for six elements, differences between mean shifts were 0.32 V off, where 0.25 was allowed and predicting no change gives 0.44. That supports a large change's direction, and not its size. The other quantities are unchecked. Measured with Ti alone, in other stacks: about +0.25 V for 1 nm of its oxide (Maeng et al., Applied Physics Letters 96, 082905, 2010). No measured shift was compared for W.", "limits": "There is no silicon channel, gate metal or fixed charge, and the layer was put at the interface by hand. The potentials have no explicit long-range electrostatics. PET-MAD's energies favour large dipoles more than r²SCAN's do, so it probably exaggerates differences between layers. The slab's free faces can set its gap. The melt's height is fixed by an assumed volume for each oxide, which the added thickness mostly repeats.", "note": "This is one small glass. Its step scatters from glass to glass by 0.6 to 1.2 V, depending on the layer, so only the mean of many is a prediction. A state's shares are as the DFT code divides it among the atoms, and another division would give other shares.", "zero_of_the_shifts": "The blank only adds HfO₂ to HfO₂, which should shift nothing, yet its vacuum step lies 0.26 ± 0.05 V from that of the stack with no layer, for an unknown cause. So the zero of these shifts is unsure by about that much, and those from the blank were mostly more negative than the measured ones. This layer's mean shift is negative from the blank and positive from the stack with no layer, so the calculation doesn't show which way it moves a threshold.", "threshold_shift_of_all_cells_V": {"mean": -0.244, "standard_error": 0.078, "cells": 125, "mean_from_the_stack_with_no_layer": 0.011}, "r2SCAN": {"vacuum_step_hafnia_less_silica_eV": -1.7, "slab_gap_eV": 2.821, "highest_filled_state_shares": {"Si": 0.01, "O": 0.95, "Hf": 0.04, "Ti": 0.0, "W": 0.0}, "lowest_empty_state_shares": {"Si": 0.0, "O": 0.29, "Hf": 0.03, "Ti": 0.32, "W": 0.35}, "threshold_shift_V": -0.275, "largest_force_left_eV_per_angstrom": 0.052, "dopants": {"Ti": {"effective_coordination_number": 4.45, "oxygen_bond_angstrom": 1.862, "share_of_its_oxygens_on_Si": 0.23, "share_of_its_oxygens_on_Hf": 0.54}, "W": {"effective_coordination_number": 4.98, "oxygen_bond_angstrom": 1.868, "share_of_its_oxygens_on_Si": 0.1, "share_of_its_oxygens_on_Hf": 0.4}}, "Si_O_Si_bridges": 42, "oxygens_on_one_Si": 12, "O_O_bonds": 0}, "structure_from_the_learned_potentials": {"cell_angstrom": [10.5, 10.5, 30.0], "elements": "Si Si O O O Si O Si Si O O Si O O Si O O O O O O Si O O Si Si Si Si O O O Si O O O O Si O Si O O O O O Si O O O Si O O Si O Si O O Si O O O Si O Si O O O O O Si O Si O O O O Hf O Hf O Hf O O Hf O Hf Hf O O Hf O O O Hf O Hf O Hf O O O Hf O Hf O Hf Hf O Hf O O O O O O O O O O O O Hf O O O O Hf Hf O O Hf O O O Hf Hf Hf O Hf O O Hf O O O O O O O O O Ti O O W Ti O O O Ti O Ti Ti O O O W Ti O O O", "tags": "01101100010001111011011010111101100111011111110010010011101000001100010021211111222212222112121221111122111221211121212122121212122221222111221111111111111111111111111111", "positions_angstrom": [[5.265, 9.789, 6.531], [7.569, 5.749, 9.576], [0.512, 4.567, 11.774], [4.364, 3.748, 6.936], [8.61, 5.198, 10.711], [4.504, 4.514, 12.434], [2.082, 4.79, 7.587], [4.171, 7.804, 8.545], [0.012, 1.104, 7.258], [5.085, 8.704, 14.554], [4.382, 6.175, 8.264], [0.307, 8.926, 6.267], [2.952, 1.602, 7.741], [1.678, 0.293, 17.435], [9.833, 9.347, 11.276], [7.264, 1.448, 15.398], [1.864, 5.941, 17.489], [5.263, 8.869, 7.909], [9.539, 2.683, 10.923], [8.841, 0.113, 11.051], [6.665, 4.502, 9.057], [6.538, 8.367, 13.956], [1.798, 2.94, 9.463], [0.81, 10.486, 6.37], [8.393, 1.636, 11.358], [8.231, 9.89, 6.504], [1.431, 3.575, 12.694], [5.368, 7.238, 11.242], [4.544, 6.082, 12.015], [0.828, 9.991, 11.622], [0.596, 0.721, 8.756], [4.018, 0.889, 14.248], [5.321, 4.165, 13.776], [3.448, 6.298, 5.896], [4.139, 8.991, 5.605], [6.18, 8.051, 12.389], [1.964, 0.637, 11.824], [7.139, 2.161, 10.517], [2.056, 1.378, 9.074], [0.268, 6.824, 15.105], [9.541, 8.365, 10.018], [7.225, 7.329, 15.008], [6.567, 6.771, 10.278], [5.388, 7.224, 17.408], [9.906, 4.23, 10.621], [7.993, 1.656, 12.928], [1.498, 8.148, 5.476], [10.365, 4.466, 9.063], [0.334, 0.974, 20.696], [6.758, 9.815, 5.845], [2.825, 8.132, 7.686], [6.092, 3.244, 9.957], [8.307, 6.558, 8.356], [2.994, 7.885, 6.079], [4.316, 7.966, 10.178], [2.724, 0.684, 10.368], [7.071, 0.796, 13.942], [8.932, 0.849, 6.895], [9.673, 8.343, 12.538], [9.318, 9.075, 5.578], [3.603, 5.219, 7.156], [0.397, 2.699, 7.148], [4.455, 2.186, 7.543], [5.073, 0.924, 6.706], [5.144, 3.737, 11.158], [2.95, 4.079, 12.641], [5.297, 2.321, 8.942], [10.45, 8.149, 7.685], [1.056, 3.74, 8.257], [3.63, 10.437, 15.542], [9.045, 8.014, 8.515], [8.076, 9.159, 7.937], [2.042, 5.698, 24.464], [10.4, 9.516, 15.006], [9.038, 5.698, 24.461], [7.189, 6.461, 16.813], [2.168, 8.399, 13.808], [3.903, 5.95, 20.442], [5.56, 2.334, 17.2], [7.157, 0.683, 20.437], [9.031, 2.888, 24.52], [2.037, 0.447, 24.47], [0.289, 1.739, 24.098], [0.293, 0.486, 22.515], [7.61, 1.319, 17.324], [9.044, 9.577, 23.001], [9.043, 0.449, 24.472], [0.288, 3.212, 22.712], [3.79, 6.988, 24.097], [9.269, 2.629, 17.491], [9.066, 7.063, 20.583], [5.54, 8.137, 24.524], [5.462, 3.313, 19.129], [5.535, 0.447, 24.457], [3.379, 1.419, 17.131], [7.298, 0.48, 22.514], [2.041, 4.325, 22.993], [10.337, 4.695, 18.786], [1.769, 1.688, 20.703], [5.485, 0.92, 13.573], [3.624, 0.856, 20.439], [5.553, 9.842, 20.852], [9.035, 4.323, 22.995], [7.276, 5.734, 22.515], [0.252, 5.808, 20.411], [5.467, 8.672, 19.133], [0.896, 3.529, 14.263], [5.533, 4.327, 22.997], [2.042, 2.89, 24.521], [9.941, 4.678, 16.16], [2.04, 8.14, 24.523], [3.845, 2.255, 15.142], [2.51, 9.619, 20.789], [0.314, 10.178, 19.691], [7.294, 8.458, 22.712], [2.948, 8.248, 16.938], [5.535, 5.695, 24.475], [0.785, 7.569, 19.684], [3.778, 0.478, 22.509], [5.432, 1.903, 20.638], [5.541, 9.569, 22.994], [5.532, 2.888, 24.521], [3.515, 7.505, 19.141], [3.791, 8.454, 22.704], [6.63, 10.427, 18.592], [3.785, 1.738, 24.091], [9.377, 8.588, 19.21], [3.787, 3.202, 22.696], [2.096, 5.023, 20.826], [7.289, 6.987, 24.099], [0.293, 8.458, 22.702], [0.294, 5.735, 22.51], [7.282, 3.208, 22.702], [2.044, 9.053, 18.824], [0.293, 6.991, 24.093], [2.042, 9.576, 22.995], [3.794, 5.731, 22.513], [7.302, 6.132, 20.391], [9.542, 1.915, 20.378], [7.329, 7.819, 18.925], [7.286, 1.741, 24.093], [9.045, 8.138, 24.524], [8.94, 10.26, 17.558], [5.519, 4.608, 20.842], [10.234, 1.407, 15.554], [6.751, 4.673, 16.145], [1.281, 2.056, 12.17], [7.374, 4.867, 18.81], [7.366, 2.349, 19.148], [8.614, 9.747, 20.764], [5.332, 3.678, 15.574], [3.693, 6.618, 15.362], [4.307, 5.1, 18.663], [3.621, 6.32, 17.172], [3.41, 8.471, 15.124], [0.386, 8.566, 17.527], [3.026, 0.462, 13.034], [7.444, 9.725, 13.936], [0.117, 6.304, 16.79], [3.644, 2.356, 18.913], [0.364, 8.21, 13.928], [0.054, 10.188, 16.664], [5.558, 7.193, 20.606], [8.966, 4.542, 20.9], [4.06, 4.587, 16.382], [0.258, 3.049, 15.962], [8.992, 3.553, 19.22], [9.059, 6.897, 17.481], [3.896, 10.25, 18.637], [1.758, 2.861, 16.856]]}, "structure_after_r2SCAN": {"cell_angstrom": [10.5, 10.5, 30.0], "elements": "Si Si O O O Si O Si Si O O Si O O Si O O O O O O Si O O Si Si Si Si O O O Si O O O O Si O Si O O O O O Si O O O Si O O Si O Si O O Si O O O Si O Si O O O O O Si O Si O O O O Hf O Hf O Hf O O Hf O Hf Hf O O Hf O O O Hf O Hf O Hf O O O Hf O Hf O Hf Hf O Hf O O O O O O O O O O O O Hf O O O O Hf Hf O O Hf O O O Hf Hf Hf O Hf O O Hf O O O O O O O O O Ti O O W Ti O O O Ti O Ti Ti O O O W Ti O O O", "tags": "01101100010001111011011010111101100111011111110010010011101000001100010021211111222212222112121221111122111221211121212122121212122221222111221111111111111111111111111111", "positions_angstrom": [[5.265, 9.789, 6.531], [7.526, 5.777, 9.56], [0.435, 4.664, 11.719], [4.364, 3.748, 6.936], [8.563, 5.252, 10.7], [4.391, 4.637, 12.357], [2.082, 4.79, 7.587], [4.171, 7.804, 8.545], [0.012, 1.104, 7.258], [4.794, 8.924, 14.189], [4.382, 6.175, 8.264], [0.307, 8.926, 6.267], [2.952, 1.602, 7.741], [1.337, 0.559, 17.219], [9.665, 9.452, 11.24], [6.929, 1.779, 15.284], [1.51, 6.192, 17.293], [5.263, 8.869, 7.909], [9.474, 2.73, 10.888], [8.681, 0.206, 10.967], [6.665, 4.502, 9.057], [6.331, 8.589, 13.854], [1.804, 2.941, 9.456], [0.81, 10.486, 6.37], [8.305, 1.729, 11.35], [8.231, 9.89, 6.504], [1.34, 3.692, 12.65], [5.348, 7.332, 11.206], [4.522, 6.212, 12.022], [0.648, 10.088, 11.646], [0.596, 0.721, 8.756], [3.853, 1.042, 14.179], [5.2, 4.23, 13.681], [3.448, 6.298, 5.896], [4.139, 8.991, 5.605], [6.21, 8.192, 12.274], [1.833, 0.694, 11.822], [7.017, 2.282, 10.616], [2.056, 1.378, 9.074], [-0.106, 7.164, 15.059], [9.508, 8.412, 10.013], [6.907, 7.578, 14.98], [6.504, 6.804, 10.221], [4.978, 7.563, 17.282], [9.844, 4.276, 10.591], [7.934, 1.768, 12.923], [1.498, 8.148, 5.476], [10.365, 4.466, 9.063], [-0.062, 1.318, 20.503], [6.758, 9.815, 5.845], [2.825, 8.132, 7.686], [6.0, 3.312, 9.956], [8.307, 6.558, 8.356], [2.994, 7.885, 6.079], [4.271, 8.028, 10.159], [2.654, 0.681, 10.401], [6.851, 1.034, 13.867], [8.932, 0.849, 6.895], [9.38, 8.517, 12.525], [9.318, 9.075, 5.578], [3.603, 5.219, 7.156], [0.397, 2.699, 7.148], [4.455, 2.186, 7.543], [5.073, 0.924, 6.706], [4.971, 3.868, 11.052], [2.836, 4.245, 12.587], [5.297, 2.321, 8.942], [10.45, 8.149, 7.685], [1.056, 3.74, 8.257], [3.582, 10.619, 15.524], [9.045, 8.014, 8.515], [8.076, 9.159, 7.937], [1.598, 6.069, 24.277], [10.516, 9.884, 14.788], [8.594, 6.069, 24.273], [6.804, 6.764, 16.8], [1.974, 8.361, 13.578], [3.476, 6.286, 20.251], [5.178, 2.62, 17.053], [6.704, 1.016, 20.265], [8.587, 3.259, 24.333], [1.592, 0.818, 24.283], [-0.155, 2.11, 23.911], [-0.151, 0.857, 22.327], [7.261, 1.603, 17.186], [8.6, 9.948, 22.813], [8.598, 0.82, 24.285], [-0.156, 3.583, 22.525], [3.346, 7.358, 23.909], [8.881, 2.953, 17.353], [8.647, 7.434, 20.413], [5.095, 8.508, 24.336], [5.052, 3.637, 18.966], [5.091, 0.818, 24.269], [3.05, 1.688, 16.955], [6.853, 0.851, 22.327], [1.596, 4.696, 22.806], [9.91, 5.064, 18.583], [1.372, 2.03, 20.533], [5.283, 1.161, 13.429], [3.211, 1.181, 20.254], [5.105, 10.195, 20.674], [8.591, 4.694, 22.807], [6.832, 6.105, 22.327], [-0.184, 6.159, 20.228], [5.036, 8.998, 18.946], [0.7, 3.729, 14.17], [5.089, 4.698, 22.81], [1.598, 3.261, 24.334], [9.582, 4.959, 15.954], [1.596, 8.511, 24.335], [3.495, 2.432, 14.97], [2.07, 9.96, 20.595], [-0.102, 10.538, 19.481], [6.85, 8.829, 22.524], [2.542, 8.452, 16.684], [5.091, 6.066, 24.288], [0.365, 7.894, 19.482], [3.334, 0.849, 22.322], [5.009, 2.253, 20.481], [5.096, 9.94, 22.806], [5.088, 3.259, 24.334], [3.086, 7.833, 18.978], [3.347, 8.825, 22.516], [6.23, 10.743, 18.426], [3.341, 2.109, 23.903], [8.966, 8.943, 19.001], [3.343, 3.573, 22.508], [1.659, 5.378, 20.64], [6.845, 7.358, 23.911], [-0.151, 8.829, 22.514], [-0.15, 6.106, 22.322], [6.838, 3.579, 22.514], [1.64, 9.352, 18.627], [-0.152, 7.362, 23.905], [1.597, 9.947, 22.808], [3.35, 6.102, 22.325], [6.89, 6.496, 20.23], [9.183, 2.305, 20.184], [6.914, 8.15, 18.74], [6.841, 2.112, 23.905], [8.601, 8.508, 24.337], [8.557, 10.546, 17.334], [5.082, 4.949, 20.662], [9.811, 1.706, 15.401], [6.289, 4.997, 16.101], [1.239, 2.155, 12.166], [6.956, 5.246, 18.635], [6.964, 2.69, 18.997], [8.194, 10.121, 20.578], [4.967, 3.944, 15.492], [3.552, 6.862, 15.182], [3.934, 5.425, 18.474], [3.262, 6.576, 16.968], [3.167, 8.694, 14.903], [-0.012, 8.901, 17.359], [2.844, 0.436, 13.058], [7.207, 9.962, 13.962], [-0.273, 6.543, 16.71], [3.256, 2.66, 18.727], [0.185, 8.416, 13.805], [-0.26, 10.495, 16.442], [5.131, 7.535, 20.422], [8.537, 4.899, 20.715], [3.564, 4.787, 16.2], [-0.1, 3.326, 15.807], [8.607, 3.856, 19.047], [8.696, 7.22, 17.394], [3.5, 10.546, 18.458], [1.348, 3.103, 16.761]]}, "run_times": ["melt and quench of 2 cells with the learned potential PET-MAD, 64 runs (170 atoms): 3,708 to 6,446 s each on 4 vCPUs (AMD EPYC).", "r²SCAN relaxation, 128 runs (170 atoms): 111 to 1,023 s each on 16 vCPUs (AMD EPYC, Intel Xeon).", "HSE06 single point, 4 runs (170 atoms): 633 to 946 s each on 16 vCPUs (AMD EPYC, Intel Xeon)."]}